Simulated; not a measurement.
{"formula": "HfZr4Ag", "space_group": "P4/mmm", "property": "electric field gradients and quadrupole couplings", "method": {"name": "r²SCAN", "program": "dft", "known_error": "In our tests on 74 crystals, 83 quadrupole couplings of various elements lay typically 10% from the measured ones, and within 25% four times in five, though small ones can be far off."}, "notes": ["The gradients are for atoms at rest. Vzz is the tensor's principal value of largest size. A coupling is the size of eQVzz/h, for the isotope's tabulated quadrupole moment Q (Stone, IAEA, INDC(NDS)-0833, 2021). A site's number counts its element's sites in the structure's order.", "Spin–orbit coupling is left out, which can move the gradients at and beside Hf. In our tests it moved some heavy elements' by next to nothing, and Bi's in Bi₂Se₃ by over half."], "caution": "Some of these results are doubtful; see the notes after them.", "values": {"sites": {"Hf": {"Vzz_1e21_V_per_m2": 5.26, "asymmetry": 0.0, "Vzz_axis": "along c", "isotope": "177Hf", "quadrupole_coupling_size_MHz": 429, "highest_NQR_line_MHz": 91.8}, "Zr1": {"Vzz_1e21_V_per_m2": 0.28, "asymmetry": 0.0, "isotope": "91Zr", "quadrupole_coupling_size_MHz": 1.2, "highest_NQR_line_MHz": 0.36}, "Zr2": {"Vzz_1e21_V_per_m2": -2.09, "asymmetry": 0.0, "isotope": "91Zr", "quadrupole_coupling_size_MHz": 8.9, "highest_NQR_line_MHz": 2.67}, "Ag": {"Vzz_1e21_V_per_m2": -5.1, "asymmetry": 0.0}}}, "structure": {"cell": {"a": 3.196, "c": 12.942}, "sites": [["Hf", "1a", 0, 0, 0], ["Zr", "2g", 0, 0, 0.3442], ["Zr", "2h", 0.5, 0.5, 0.1724], ["Ag", "1d", 0.5, 0.5, 0.5]], "relaxed_in": "r²SCAN", "starting_structure": "a calculated one from the Alexandria database"}, "ground_state": {"method": "r²SCAN", "program": "dft", "energy_above_hull_meV_per_atom": 61, "magnetic_order": "none"}, "notes_on_the_results": {"notes": ["At Zr1, Zr2 and Ag, a coarser mesh of k-points may change the gradient by up to a quarter, or by 0.04 × 10²¹ V/m² where it is small."]}, "run_times": {"this_property": ["r²SCAN single point with electric field gradients (6 atoms, 3,240 k-points): 15 s on 16 vCPUs (AMD EPYC).", "r²SCAN single point with electric field gradients (6 atoms, 1,452 k-points): 24 s on 4 vCPUs (AMD EPYC).", "Together these used 5.6 vCPU-minutes."]}}